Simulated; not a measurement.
{"formula": "TlZrF5", "space_group": "P2_1/c", "property": "refractive index and optical absorption", "method": {"name": "r²SCAN by independent particles, moved to HSE06's gap, without excitons, local fields, phonons or spin–orbit coupling", "program": "dft", "known_error": "In our tests on 54 crystals with direct gaps over 1.2 eV, it missed the refractive index measured below the gap by 3% on average, while Abbe numbers were about a quarter too high, and absorption near the edge was often only half the measured."}, "notes": ["If p, d or f levels of Tl form a band edge, spin–orbit coupling mixes them, which can shrink the spread between polarisations.", "The onsets share the error of HSE06's gap. In our tests on ten halides of Tl or Pb, HSE06 without spin–orbit coupling missed the measured gap by 0.3 eV on average, either way.", "In our tests on five halides of Tl or Pb, HSE06's gap with the coupling was 0.4 to 1.0 eV narrower than the measured one.", "Coordinates of k are in the reciprocal axes of the conventional cell.", "The remaining notes are on the crystal's structure and ground state.", "The gap of a halide in r²SCAN is typically 25 to 35% too narrow, by our tests.", "With spin–orbit coupling a gap in r²SCAN is usually too narrow, so it needn't be nearer the real one than the gap without."], "caution": "Some of these results are doubtful; see the notes after them.", "structure": {"cell": {"a": 7.311, "b": 7.959, "c": 7.954, "beta": 114.89}, "sites": [["Tl", "4e", 0.0652, 0.0404, 0.3016], ["Zr", "4e", 0.4882, 0.6623, 0.66], ["F", "4e", 0.1955, 0.7073, 0.5974], ["F", "4e", 0.2195, 0.2081, 0.6687], ["F", "4e", 0.3219, 0.0079, 0.9353], ["F", "4e", 0.4811, 0.7106, 0.9314], ["F", "4e", 0.4943, 0.5647, 0.2083]], "relaxed_in": "r²SCAN", "starting_structure": "a measured one from the Crystallography Open Database"}, "values": {"refractive_index_at_long_wavelengths": 1.73, "electronic_permittivity": 2.98, "refractive_index_at_589_nm": 1.75, "refractive_index_at_589_nm_by_polarisation": {"along b": 1.74, "perpendicular to the ab plane": 1.75, "along a": 1.77}, "birefringence_at_long_wavelengths": 0.024, "birefringence_at_589_nm": 0.024, "abbe_number": 42, "onset_of_direct_absorption_at_1_per_μm_eV": 5.99, "onset_above_band_gap_eV": 0.08, "onset_of_direct_absorption_at_10_per_μm_eV": 6.11, "direct_absorption_at_589_nm_per_μm": 0, "efficiency_of_an_ideal_solar_cell_0.5_μm_thick_by_direct_absorption_percent": 0.0}, "ground_state": {"method": "r²SCAN", "program": "dft", "energy_above_hull_meV_per_atom": 0, "magnetic_order": "none"}, "notes_on_the_results": {"notes": ["Every transition is moved up by 0.72 eV, which makes the least direct gap 5.99 eV, as in HSE06. The band gap in HSE06 is 5.92 eV, and without phonons nothing is absorbed between the two.", "The transition across r²SCAN's least direct gap, at a point near k = (0.38, 0.02, −0.04), is allowed: its Kane energy 2|p|²/m is 2.26 eV, as a mean over polarisations.", "Some polarisation reaches 1 per μm at 5.99 eV, and at 6.48 eV all of them do, a spread of 0.49 eV. The first polarisation lies at 6° from c and the last nearly perpendicular to the bc plane, 90° apart.", "Up to 13 eV, the mean ε₂, smoothed by 0.1 eV, has peaks of 2.6 at 7.5 eV and 4.3 at 9.2 eV.", "Spin–orbit coupling, which is left out, narrows the least direct gap by 0.24 eV, and may move the onsets by as much."]}, "run_times": {"this_property": ["HSE06 single point with band energies (28 atoms, 20 k-points, bands at 8 k-points): 55 s on 16 vCPUs (AMD EPYC).", "r²SCAN single point with independent-particle optics, 2 runs (28 atoms, 48 k-points): 21 s (1 k-point for the optics, 75 empty bands) and 11 min (108 empty bands, k·p interpolation between the k-points) on 16 vCPUs (AMD EPYC).", "Together these used 3.3 vCPU-hours."]}}